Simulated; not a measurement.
{"molecule": "S(NEt2)2", "what": "The cross section and rate for the ionisation of bis(diethylamido)sulfur by electrons, with its polarisability, in the gas", "formula": "C8H20N2S", "ligands": {"NEt2": "diethylamido"}, "about": "Each species is calculated as one molecule in vacuum, in its lowest form found. Molecules are chosen to fill series, and some have never been made.", "series": ["The ions of M(NEt2)2, in the gas", "The ions of SX2, in the gas", "The ions of SH₂₋ₙ(NEt2)ₙ, in the gas"], "method": {"structure": "The lowest form found of the neutral, a singlet, from starts that the learned potential OrbMol-v2 proposed. It was relaxed in ωB97X-D3(BJ), in PySCF.", "cross_section": "The binary-encounter-Bethe (BEB) model of Kim and Rudd (Phys. Rev. A 50, 3954), a formula with no fitted constant, on the binding and kinetic energies of Hartree–Fock orbitals from PySCF 2.15.1. Those are in def2-TZVP. The level with the largest share (96%) of the orbital that ωB97X-D3(BJ)'s ion lacks is moved to ωB97M-V's vertical ionisation energy, as is any that lies above that, and the others keep Hartree–Fock's energies, which are often too deep. The rates depend strongly on those levels, so they're rougher than the peak. It's the total over all the ions that a collision gives, but leaves out excitation followed by autoionisation. Orbitals of like energies are listed together. Atoms beyond Ne have that basis uncontracted, and SBKJC core potentials, after Huo and Kim (Chem. Phys. Lett. 319, 576). Ionisation from those cores is left out.", "on_G₀W₀'s_levels": "The same sum, on ωB97X-D3(BJ)'s orbitals in that basis, with their binding energies from PySCF's G₀W₀ (density-fitted, by analytic continuation), and with no level moved. Each estimates a band of the photoelectron spectrum, without spin–orbit coupling, though beyond about 20 eV a real band often breaks up into satellites. Levels that DFT puts deeper than 40 eV only keep DFT's energies, and are marked so. A level's make-up is Löwdin's, in the free atoms' orbitals.", "dipole_and_polarisability": "ωB97M-V without its VV10 term, in PySCF, with all electrons in x2c-TZVPPall and diffuse functions. The polarisability is the electronic part alone, from the dipole in small static fields."}, "checks_against_measurements": ["On 13 measured peak cross sections of main-group molecules (etchants, CO2 and halides of Si, Ga, Ge and Sn), BEB on Hartree–Fock's levels is off by a mean of 1.54 Å² (20.6%), and it misses the limits that were set beforehand (20% in values, 50% in their differences, and 85% of those with the right sign). Its mean signed error is -9.8%, and its largest is 3.71 Å². Its differences between related molecules are 38% off, and 10 of the 11 that are clearly not zero have the right sign. On those 13, BEB on G₀W₀'s levels is off by 22.7%, and misses the limits too. On 7 more (alcohols, oxides of nitrogen and C2H2), which are too few to judge, the two are off by 12.5% and 20.6%, or 16.1% and 19.5% with a rough value for SiMe4.", "The rates, and the cross sections away from the peak, aren't checked.", "On 240 measured photoelectron bands up to 20 eV, of 50 small closed-shell molecules with no metal (matched in order), G₀W₀ is off by a mean of 0.24 eV (1.6%) and at most 1.0 eV, which passes the limit of 3% that was set beforehand. On 58 measured first bands of closed shells, many with heavy atoms, G₀W₀ is off by a mean of 0.15 eV (1.3%) and at most 0.5 eV, which passes the limit of 3% that was set beforehand. Radicals' aren't checked.", "On 16 measured polarisabilities (of hydrides, halides, three metallocenes and OsO4), ωB97M-V is off by a mean of 0.31 Å³ (3.6%), which passes the limit of 6% that was set beforehand, as do its trends. It had no case like this one, so this counts as unchecked."], "vertical_ionisation_energy_eV": {"ωB97M-V": 8.08, "PBE0-D3(BJ)": 7.85, "r²SCAN-D4": 7.68, "B2GP-PLYP-D3(BJ)": 8.04}, "Hartree–Fock_orbitals_[binding_eV,kinetic_eV,electrons]": [[9.2, 26.0, 2], [9.5, 44.9, 2, "moved to the ionisation energy"], [10.1, 44.3, 2], [12.4, 31.0, 2], [13.0, 32.5, 4], [13.3, 33.0, 4], [13.9, 30.6, 6], [14.2, 29.5, 4], [14.9, 28.8, 2], [15.4, 30.4, 4], [15.8, 27.7, 2], [16.2, 30.2, 2], [16.4, 26.7, 2], [17.2, 29.3, 2], [17.6, 27.6, 4], [18.0, 27.3, 2], [20.1, 34.5, 2], [22.0, 35.3, 2], [22.6, 37.2, 2], [23.4, 35.1, 2], [24.5, 31.5, 2], [26.2, 38.5, 2], [27.4, 31.7, 2], [27.9, 36.2, 4], [32.8, 46.6, 2], [34.1, 40.1, 2], [305.7, 435.9, 16], [423.4, 601.9, 4]], "BEB_cross_section_Å²": {"10 eV": 0.491, "12 eV": 1.41, "15 eV": 3.63, "20 eV": 9.7, "30 eV": 19.1, "50 eV": 27.2, "70 eV": 28.9, "100 eV": 28.2, "200 eV": 22.4, "500 eV": 13.1, "1000 eV": 7.93}, "its_peak": {"eV": 75, "Å²": 29.0}, "BEB_rate_coefficient_for_Maxwellian_electrons_m³_per_s": {"kT = 2 eV": {"value": 8e-16, "with_the_methods'_highest_and_lowest_ionisation_energies": [8e-16, 9.1e-16]}, "kT = 3 eV": {"value": 5.8e-15, "with_the_methods'_highest_and_lowest_ionisation_energies": [5.8e-15, 6.2e-15]}, "kT = 5 eV": {"value": 3.6e-14, "with_the_methods'_highest_and_lowest_ionisation_energies": [3.6e-14, 3.8e-14]}, "kT = 10 eV": {"value": 1.9e-13, "with_the_methods'_highest_and_lowest_ionisation_energies": [1.9e-13, 2e-13]}}, "on_G₀W₀'s_levels": {"G₀W₀_levels_[binding_eV,kinetic_eV,electrons,make-up]": [[8.4, 44.0, 2, "59% N 2p"], [8.5, 29.1, 2, "75% S 3p"], [8.9, 45.5, 2, "64% N 2p"], [11.6, 31.3, 2, "33% C 2p, 30% H 1s"], [12.2, 32.5, 4, "52% C 2p, 40% H 1s"], [12.4, 31.5, 2, "47% C 2p, 38% H 1s"], [12.4, 36.6, 2, "68% C 2p, 21% H 1s"], [13.1, 30.9, 8, "57% C 2p, 35% H 1s"], [13.3, 30.6, 2, "50% C 2p, 25% H 1s"], [14.1, 30.0, 4, "60% C 2p, 26% H 1s"], [14.3, 31.9, 2, "57% C 2p, 20% H 1s"], [14.8, 29.3, 4, "59% C 2p, 24% H 1s"], [15.2, 26.8, 2, "63% C 2p, 27% H 1s"], [15.9, 28.8, 4, "53% C 2p"], [16.4, 28.2, 4, "48% C 2p"], [18.0, 35.5, 2, "35% C 2p, 27% H 1s"], [19.6, 36.0, 2, "26% H 1s, 23% C 2s"], [20.1, 38.5, 2, "39% C 2s, 33% H 1s"], [20.9, 36.0, 2, "35% C 2s, 30% H 1s"], [21.5, 33.4, 2, "26% C 2s, 20% H 1s"], [23.0, 39.6, 2, "44% C 2s, 27% H 1s"], [23.9, 31.7, 2, "39% C 2s"], [24.3, 37.0, 4, "57% C 2s, 24% H 1s"], [27.7, 47.3, 2, "43% N 2s, 27% C 2s"], [28.8, 39.9, 2, "42% N 2s"], [279.7, 435.5, 16, "99% C 1s", "DFT's"], [392.3, 601.4, 4, "100% N 1s", "DFT's"]], "BEB_cross_section_Å²": {"10 eV": 0.741, "12 eV": 1.8, "15 eV": 5.01, "20 eV": 12.3, "30 eV": 22.9, "50 eV": 31.3, "70 eV": 32.9, "100 eV": 31.8, "200 eV": 24.9, "500 eV": 14.4, "1000 eV": 8.71}, "its_peak": {"eV": 72, "Å²": 32.9}, "BEB_rate_coefficient_for_Maxwellian_electrons_m³_per_s": {"kT = 2 eV": 1.1e-15, "kT = 3 eV": 7.6e-15, "kT = 5 eV": 4.6e-14, "kT = 10 eV": 2.3e-13}, "agreement": "Its first level, at 8.36 eV, is 3% above ωB97M-V's vertical ionisation energy. Its peak is 13% above that on Hartree–Fock's levels, and its rate at kT = 3 eV is 31% above theirs."}, "in_ωB97M-V": {"dipole_moment_D": 1.75, "mean_polarisability_Å³": 20.7}, "atoms_in_ωB97X-D3(BJ)_Å": "S 0.000 0.000 0.000; C -0.145 -2.074 2.361; C 1.175 -1.639 1.743; N 1.143 -0.276 1.201; C 2.486 0.250 0.934; C 2.514 1.754 0.708; H -0.950 -2.115 1.613; H -0.454 -1.369 3.147; H -0.039 -3.075 2.809; H 1.958 -1.653 2.520; H 1.498 -2.358 0.963; H 3.102 0.007 1.815; H 2.946 -0.280 0.076; H 2.065 2.281 1.564; H 3.555 2.097 0.593; H 1.956 2.041 -0.193; C 2.374 -0.967 -2.915; C 1.083 -0.283 -2.472; N 0.460 -0.926 -1.316; C -0.296 -2.149 -1.582; C -1.704 -1.906 -2.124; H 3.118 -0.960 -2.104; H 2.807 -0.449 -3.787; H 2.199 -2.015 -3.204; H 1.289 0.761 -2.196; H 0.373 -0.247 -3.320; H 0.284 -2.761 -2.294; H -0.351 -2.731 -0.650; H -2.220 -2.860 -2.320; H -1.680 -1.336 -3.066; H -2.301 -1.336 -1.395", "run_times": ["ωB97X-D3(BJ) relaxations of a neutral species, with its vibrations, and its single points in four functionals and with spin–orbit coupling, and its ions at that structure, its Hartree–Fock orbitals and its dipole in small fields, in PySCF (31 atoms): 1,690 s on 16 vCPUs (AMD EPYC).", "ωB97X-D3(BJ) single points of a neutral and its cation, with the neutral's Hartree–Fock orbitals and G0W0 levels, in PySCF (31 atoms): 317 s on 16 vCPUs (AMD EPYC)."]}